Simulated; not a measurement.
{"formula": "Ac2Au4ZnSi3", "space_group": "P-4m2", "property": "orbital make-up of the electronic states", "method": {"name": "r²SCAN, with Löwdin's projections of the states", "program": "our DFT code", "known_error": "In our tests on 61 crystals, our DFT code and VASP agreed within 0.05 eV on a centre and 1 point on a share nine times in ten, but another choice of orbitals often changes a share by 10 to 60% of itself, and typically moves a centre by 0.1 eV, or by 0.3 for an early metal's d and 0.7 for a metal's p."}, "notes": ["Our DFT code projects the states on free atoms' orbitals, made orthogonal by Löwdin's method, and our own script averages over energy, so counts and shares are approximate.", "A shell's centre is the mean energy of the middle 80% of its filled states, over all its element's atoms, and its marks are the means around their 10% and 90% points. Its count includes its share of the bonds, so a formally empty shell has one too.", "In our tests against measurement (in arXiv:1505.05245 and arXiv:2007.11150), r²SCAN put the d states of Zn and Cd 1.6 to 3.2 eV too high.", "Energies are from the Fermi level, and states are counted down to −12 eV, or −17 for Ac 6d, Zn 3d and Si 3p. A shell may have gaps between its marks, so its centre is a mean and needn't be a level. Weight in a distant band can pull a mark far out, and the centre too.", "Densities of states are of both spins, and are converged to about 5%, except beside narrow peaks and in dips. Those at the Fermi level are averaged over about 0.1 eV, so beside a steep edge they take in its tail.", "The rest of the states lies in shells that aren't named, such as most elements' outer s, or in no orbital, as between the atoms. Most metals' empty p shells aren't projected on, so their neighbours' counts and shares take in part of that weight.", "The d shell of Ac is wide enough to take in part of the neighbours' states, so its weight in the filled states and at the Fermi level can be too high.", "The f shell of Ac is empty in the free atom, so its count is mixed in from other states, and its weight in the filled states and at the Fermi level depends much on the projection.", "These states are calculated without spin–orbit coupling, which would split Au 5d."], "values": {"filled_shells": {"Ac 6d": {"electrons_per_atom": 2.5, "centre_eV": -3.15, "lower_mark_eV": -8.4, "upper_mark_eV": -0.4}, "Ac 5f": {"electrons_per_atom": 0.5, "centre_eV": -3.6, "lower_mark_eV": -8.2, "upper_mark_eV": -0.5}, "Au 5d": {"electrons_per_atom": 9.5, "centre_eV": -5.42, "lower_mark_eV": -6.7, "upper_mark_eV": -3.8}, "Zn 3d": {"electrons_per_atom": 10.0, "centre_eV": -7.63, "lower_mark_eV": -7.8, "upper_mark_eV": -6.5}, "Si 3p": {"electrons_per_atom": 3.1, "centre_eV": -3.48, "lower_mark_eV": -7.1, "upper_mark_eV": -0.7}}, "states_at_the_fermi_level_per_eV_per_atom": 0.37, "mean_states_per_eV_per_atom_in_ranges_from_the_fermi_level": {"−1.5 to 0 eV": 0.45, "−0.3 to 0 eV": 0.41, "0 to 0.3 eV": 0.35, "0 to 1.5 eV": 0.28}, "shares_at_the_fermi_level_percent": {"Ac 6d": 34, "Si 3p": 26, "Au 5d": 11, "Ac 5f": 6, "the rest": 23}, "states_at_the_fermi_level_per_eV_per_atom_of_its_element": {"Ac 6d": 0.62, "Ac 5f": 0.12, "Au 5d": 0.098, "Zn 3d": 0.008, "Si 3p": 0.32}}, "structure": {"cell": {"a": 4.466, "c": 10.424}, "sites": [["Ac", "2g", 0, 0.5, 0.2481], ["Au", "1a", 0, 0, 0], ["Au", "1b", 0.5, 0.5, 0], ["Au", "2g", 0, 0.5, 0.6274], ["Zn", "1c", 0.5, 0.5, 0.5], ["Si", "1d", 0, 0, 0.5], ["Si", "2g", 0, 0.5, 0.8694]], "relaxed_in": "r²SCAN", "starting_structure": "a calculated one from the Alexandria database"}, "ground_state": {"method": "r²SCAN", "program": "our DFT code", "energy_above_hull_meV_per_atom": 0, "magnetic_order": "none"}, "notes_on_the_results": {"notes": ["Within 1.5 eV of the Fermi level the density of states, per eV and atom and averaged over about 0.1 eV, is highest (0.60) at −1.25 eV. It stays above half of that from −2.83 to +0.62 eV, which reaches beyond those 1.5 eV. Within 1.5 eV of the Fermi level it is lowest (0.17) at +1.45 eV."]}, "run_times": {"this_property": ["Our DFT code, r²SCAN single point with density of states (10 atoms, 256 k-points, 1,575-point k-mesh for the density of states): 23 s on 16 vCPUs (AMD EPYC)."]}}